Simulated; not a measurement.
{"formula": "Ca5La", "space_group": "P-62m", "property": "relaxed structure and formation energy", "method": {"name": "r²SCAN", "program": "dft", "known_error": "On alloys and other crystals with few anions or none in our tests, it missed measured formation enthalpies by 0.05 eV per atom and volumes by 1.5% on average. Its competing phases and elements may have used any of our builds. Put on one zero, their energies agreed within 0.13 meV per atom in nine of ten, but about one magnetic run in fifty ended in another state."}, "notes": ["A learned potential took the relaxation's first steps, and DFT finished it. No distortion of lower symmetry was looked for, except any that an order of spins or orbitals brings, so the crystal may be unstable against one.", "The hull is built from a list of measured and predicted phases of these elements, in the same method. Most of those were relaxed by a learned potential and then loosely by DFT, which in a few left the potential's cell as it was.", "The states at the Fermi level are averaged over about 0.1 eV.", "A label such as Ca1 counts that element's sites, in the structure's order.", "The formation energy is relative to fcc Ca and double hcp La."], "caution": "Some of these results are doubtful; see the notes after them.", "structure": {"cell": {"a": 6.783, "c": 6.401}, "sites": [["Ca", "2c", "1/3", "2/3", 0], ["Ca", "3g", 0.3259, 0, 0.5], ["La", "1a", 0, 0, 0]], "relaxed_in": "r²SCAN", "before_relaxation": {"source": "a calculated one from the Alexandria database", "space_group": "P-62m", "cell": {"a": 6.688, "c": 6.336}, "sites": [["Ca", "2c", "1/3", "2/3", 0], ["Ca", "3g", 0.3287, 0, 0.5], ["La", "1a", 0, 0, 0]]}}, "values": {"formation_energy_eV_per_atom": 0.033, "energy_above_hull_meV_per_atom": 33, "cohesive_energy_eV_per_atom": 2.36, "band_gap_eV": 0.0, "states_at_fermi_level_per_eV_per_atom": 0.8, "unenhanced_sommerfeld_coefficient_mJ_per_K2_per_mol_of_atoms": 1.89, "density_g_per_cm3": 2.21, "volume_Å3_per_atom": 42.51, "magnetic_order": "antiferromagnetic", "kind_of_order_is_decided_in_this_method": true, "net_moment_μB_per_formula_unit": 0.0, "dimensions_of_bonding": 3, "is_polar": false, "nearest_neighbours_Å": {"Ca–Ca": 3.83, "Ca–La": 3.89}, "neighbours": {"Ca1": "9 Ca (3 at 3.92 and 6 at 3.93 Å) and 3 La at 3.92 Å [anticuboctahedron]", "Ca2": "10 Ca (2 at 3.83, 4 at 3.93 and 4 at 3.96 Å) and 2 La at 3.89 Å [anticuboctahedron]", "La": "12 Ca (6 at 3.89 and 6 at 3.92 Å) [anticuboctahedron]"}, "lowest_mixture_of_other_formulas": [{"formula": "Ca", "share_of_atoms": 0.833}, {"formula": "La", "share_of_atoms": 0.167}], "energy_above_that_mixture_meV_per_atom": 33}, "notes_on_the_results": {"notes": ["Another structure of this formula, one from Alexandria in space group P-6m2, lies 28 meV per atom below the crystal. That structure has a formation energy of 0.006 eV per atom and 42.4 Å³ per atom, and is listed with 6 atoms in its primitive cell. On its own mesh of k-points, that structure's gap is zero in r²SCAN.", "Only some starts reach its moments, and DFT often gives such a metal moments that the real one lacks, so this one's may not be real."]}, "run_times": {"relaxation_and_ground_state": ["The learned potential PET-MAD, first guess at the structure, which DFT may not use (6 atoms): 11 s on 4 vCPUs (AMD EPYC).", "r²SCAN single point, 7 runs: from 12 s (6 atoms, 162 k-points, light settings) to 62 s (6 atoms, 6×6×6 k-mesh, spin-polarised, light settings) on 4 vCPUs (Intel Xeon), summing to 4.3 min.", "r²SCAN single point, 2 runs (12 atoms, 108 k-points, spin-polarised, light settings): 37 to 48 s each on 16 vCPUs (Intel Xeon).", "r²SCAN relaxation, 5 runs: from 12 s (6 atoms, 8×8×8 k-mesh, 3 steps) to 60 s (6 atoms, 8×8×8 k-mesh, spin-polarised, 4 steps) on 16 vCPUs (Intel Xeon), summing to 3.4 min.", "r²SCAN relaxation (6 atoms, 6×6×6 k-mesh, 5 steps): 15 s on 4 vCPUs (AMD EPYC).", "r²SCAN single point with band energies (12 atoms, 256 k-points, bands at 60 k-points, spin-polarised): 87 s on 16 vCPUs (Intel Xeon).", "Together these used 2.0 vCPU-hours."]}}